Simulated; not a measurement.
{"formula": "Rb2KUS4", "space_group": "P2/m", "property": "Bader charges", "method": {"name": "r²SCAN+rVV10, with Bader's analysis of the density", "program": "our DFT code", "known_error": "In our tests on over 100 crystals, our DFT code's and VASP's mean charges of an element differed by 0.01 e in the median, and by about 0.3 e at most, in perchlorates, where our DFT code's match a calculation with all the electrons."}, "notes": ["Sites are numbered by element in the order of the structure's list, and are given only where an element's atoms differ by 0.05 e or more.", "A Bader charge is not an oxidation state: in a salt it's usually smaller, and in an alloy it also counts how the atoms share the space.", "Our own script averages the atoms' charges, and gives any maximum of the density on a bond between two like atoms of a non-metal or metalloid to those atoms.", "The values leave out spin–orbit coupling.", "The remaining notes are on the crystal's structure and ground state.", "A partly filled 5f shell has several states in r²SCAN, and a calculation can end in one that is up to 0.1 eV per atom above the lowest, with another gap and another ranking of the magnetic orders.", "The ground state's moments on uranium are the spins alone, without the orbital moments that spin–orbit coupling brings. The real moments on uranium, and their order, may be quite different, or they may vanish.", "r²SCAN puts the filled 5f levels of uranium too high and the empty ones too low, so the real gap may be much wider than r²SCAN's.", "With spin–orbit coupling a gap in r²SCAN+rVV10 is usually too narrow, so it needn't be nearer the real one than the gap without.", "r²SCAN+rVV10 can choose the wrong magnetic order, or give one to a crystal that really has none."], "structure": {"cell": {"a": 7.584, "b": 4.189, "c": 7.862, "beta": 108.01}, "sites": [["Rb", "1a", 0, 0, 0], ["Rb", "1e", 0.5, 0.5, 0], ["K", "1f", 0, 0.5, 0.5], ["U", "1g", 0.5, 0, 0.5], ["S", "2m", 0.2915, 0, 0.6959], ["S", "2n", 0.3021, 0.5, 0.3081]], "relaxed_in": "r²SCAN+rVV10", "starting_structure": "a calculated one from the Alexandria database"}, "values": {"mean_charges_e": {"Rb": 0.81, "K": 0.79, "U": 2.19, "S": -1.15}, "charges_of_unlike_sites_e": {"S1": -1.12, "S2": -1.18}, "mean_basin_volumes_Å3": {"Rb": 29.3, "K": 20.2, "U": 19.2, "S": 34.7}}, "ground_state": {"method": "r²SCAN+rVV10", "program": "our DFT code", "energy_above_hull_meV_per_atom": 25, "magnetic_order": "antiferromagnetic"}, "run_times": {"this_property": ["Our DFT code, r²SCAN+rVV10 single point with Bader charges (16 atoms, 90 k-points, spin-polarised): 49 s on 16 vCPUs (Intel Xeon)."]}}